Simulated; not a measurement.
{"formula": "Gd2TiO5", "space_group": "Pnma", "property": "Bader charges", "method": {"name": "r²SCAN, with Bader's analysis of the density", "program": "our DFT code", "known_error": "In our tests on over 100 crystals, our DFT code's and VASP's mean charges of an element differed by 0.01 e in the median, and by about 0.3 e at most, in perchlorates, where our DFT code's match a calculation with all the electrons."}, "notes": ["Sites are numbered by element in the order of the structure's list, and are given only where an element's atoms differ by 0.05 e or more.", "A Bader charge is not an oxidation state: in a salt it's usually smaller, and in an alloy it also counts how the atoms share the space.", "Our own script averages the atoms' charges, and gives any maximum of the density on a bond between two like atoms of a non-metal or metalloid to those atoms.", "The remaining notes are on the crystal's structure and ground state.", "A crystal with this formula and space group has been made, but this one began from another, predicted structure, and needn't have the same arrangement of atoms.", "In a wide-gap oxide of Ti, V, Nb, Ta, Mo or W, the gap in r²SCAN is typically 0 to 15% below the measured edge of absorption, by our tests.", "r²SCAN can choose the wrong magnetic order, or give one to a crystal that really has none."], "caution": "The crystal's structure or ground state is in some doubt; see the notes after the results.", "structure": {"cell": {"a": 7.558, "b": 3.632, "c": 15.633}, "sites": [["Gd", "4c", 0.1237, 0.25, 0.2398], ["Gd", "4c", 0.1444, 0.25, 0.5743], ["Ti", "4c", 0.1407, 0.25, 0.9178], ["O", "4c", 0.2675, 0.25, 0.8195], ["O", "4c", 0.356, 0.25, 0.9864], ["O", "4c", 0.3912, 0.25, 0.4555], ["O", "4c", 0.391, 0.25, 0.1703], ["O", "4c", 0.4161, 0.25, 0.6476]], "relaxed_in": "r²SCAN", "starting_structure": "a calculated one from the Alexandria database"}, "values": {"mean_charges_e": {"Gd": 2.17, "Ti": 2.32, "O": -1.33}, "charges_of_unlike_sites_e": {"O1": -1.27, "O2": -1.34, "O3": -1.27, "O4": -1.41, "O5": -1.36}, "mean_basin_volumes_Å3": {"Gd": 14.6, "Ti": 7.3, "O": 14.2}}, "ground_state": {"method": "r²SCAN", "program": "our DFT code", "energy_above_hull_meV_per_atom": 46, "magnetic_order": "ferrimagnetic", "kind_of_order_is_decided_in_this_method": false}, "notes_on_the_results": {"notes": ["The remaining notes are on the crystal's structure and ground state.", "The crystal lies 46 meV per atom above another structure of this formula, one from the Materials Project in space group Pnma too but with its atoms arranged differently.", "The magnetic order is undecided, since the lowest states are too close to rank with confidence.", "The gap depends on the order: in r²SCAN and on the same k-points, another state, with opposed spins and no net moment, has a gap that is 0.05 eV wider."]}, "run_times": {"this_property": ["Our DFT code, r²SCAN single point with Bader charges (32 atoms, 96 k-points, spin-polarised): 3.3 min on 16 vCPUs (AMD EPYC)."]}}